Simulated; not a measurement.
{"formula": "SrLaMo2O8", "space_group": "I-4", "property": "refractive index and optical absorption", "method": {"name": "r²SCAN+U by independent particles, moved to HSE06's gap, without excitons, local fields, phonons or spin–orbit coupling", "program": "dft", "known_error": "We have no test on magnets, and in our tests on 54 other crystals with direct gaps over 1.2 eV, it missed the refractive index measured below the gap by 3% on average."}, "notes": ["Those differ slightly, which adds to the error of any difference between the runs, and can by itself fail a check.", "In a magnet one shift for all transitions is crude, and those within an ion's own shell, which colour many such crystals, are missing. r²SCAN+U misplaces the f levels of La, so the transitions from or to them are unreliable.", "The onsets share the error of HSE06's gap. In our one test on a magnet of a 4d or 5d metal HSE06's gap was about 2 eV wider than the measured one, and in 44 magnetic insulators of 3d metals it missed by 0.7 eV on average.", "The remaining notes are on the crystal's structure and ground state.", "The gap in r²SCAN+U may be too narrow, but a U on Mo or W can also open a gap in a crystal that is really a metal.", "r²SCAN+U can choose the wrong magnetic order, or give one to a crystal that really has none.", "A U can give moments to a compound with one d electron that really has none, as it does the metal SrVO₃, and VO₂, whose ions really pair."], "caution": "Some of these results are doubtful; see the notes after them.", "values": {"refractive_index_at_long_wavelengths": 2.16, "electronic_permittivity": 4.65, "refractive_index_at_589_nm": 2.07, "refractive_index_at_589_nm_by_polarisation": {"across c": 2.12, "along c": 1.96}, "birefringence_at_long_wavelengths": 0.063, "birefringence_at_589_nm": 0.168, "abbe_number": null, "onset_of_direct_absorption_at_1_per_μm_eV": 1.57, "onset_above_band_gap_eV": 0.05, "onset_of_direct_absorption_at_10_per_μm_eV": 4.56, "direct_absorption_at_589_nm_per_μm": 0.22, "efficiency_of_an_ideal_solar_cell_0.5_μm_thick_by_direct_absorption_percent": 16.2}, "structure": {"cell": {"a": 5.398, "c": 11.857}, "sites": [["Sr", "2a", 0, 0, 0], ["La", "2c", 0, 0.5, 0.25], ["Mo", "2b", 0, 0, 0.5], ["Mo", "2d", 0, 0.5, 0.75], ["O", "8g", 0.1452, 0.2345, 0.4184], ["O", "8g", 0.1585, 0.7513, 0.8269]], "relaxed_in": "r²SCAN+U (U = 2.7 eV on Mo)", "starting_structure": "a calculated one from the Alexandria database"}, "ground_state": {"method": "r²SCAN+U", "program": "dft", "energy_above_hull_meV_per_atom": 30, "magnetic_order": "antiferromagnetic"}, "notes_on_the_results": {"notes": ["Every transition is moved up by 0.36 eV, which makes the least direct gap 1.57 eV, as in HSE06. The band gap in HSE06 is 1.52 eV, and without phonons nothing is absorbed between the two.", "The transition across r²SCAN+U's least direct gap is weak: its Kane energy 2|p|²/m is 0.03 eV, as a mean over polarisations (0.00 across c and 0.09 along c). No transition at that point up to 3.0 eV higher has a mean Kane energy of 1 eV.", "The polarisations' onsets lie close together: their spread, from where one reaches 1 per μm to where all do, is 0.02 eV.", "Up to 9 eV, the mean ε₂, smoothed, has peaks of 1.3 at 1.7 eV, 0.42 at 3.6 eV, 5.1 at 5.8 eV and 6.4 at 8.7 eV.", "Light of 589 nm lies above the direct gap, so the index there is the real part of a complex one, which we haven't tested and which can change fast with the wavelength. The mean index rises by 0.1412 from 656 to 486 nm, for an Abbe number of 7.6, which doesn't count, since the crystal absorbs at or near those wavelengths.", "Sunlight (AM1.5G) offers 28.4 mA/cm² above the band gap of 1.52 eV, of which a film 500 nm thick on a mirror, with no reflection at its front, absorbs 14.7. With only the radiative loss of a perfect absorber with that gap, a film's efficiency would be 16.2%.", "The order of its spins splits polarisations that the given structure makes alike, so the spread of the onsets is unsure, and the birefringence may owe something to that order.", "HSE06 can hold up moments and open a false gap in a compound of a 4d or 5d metal that is really a metal, as many ruthenates and molybdates are."]}, "run_times": {"this_property": ["HSE06 single point with band energies (24 atoms, 24 k-points, bands at 5 k-points, spin-polarised): 2.0 min on 16 vCPUs (AMD EPYC).", "PBEsol+U single point, 2 runs (24 atoms, 8 k-points, spin-polarised): 10 to 17 s each on 4 vCPUs (AMD EPYC).", "PBEsol+U search for the lowest filling of the orbitals (24 atoms, 8 k-points, spin-polarised, light settings): 2.0 min on 4 vCPUs (AMD EPYC).", "HSE06 single point with band energies (24 atoms, 24 k-points, bands at 5 k-points, spin-polarised): 11 min on 16 vCPUs (AMD EPYC).", "r²SCAN+U single point with independent-particle optics, 2 runs (24 atoms, 128 k-points, spin-polarised): 90 s (1 k-point for the optics, 86 empty bands) and 64 min (128 empty bands) on 16 vCPUs (AMD EPYC).", "Together these used 21 vCPU-hours."]}}